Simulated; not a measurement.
{"formula": "GeS2", "space_group": "P4_2/nmc", "property": "point defect", "of": {"defect": "N on S's site"}, "method": {"name": "r²SCAN+rVV10 supercell at one k-point, searched from several starting structures in PBEsol, corrected for its size, and set against HSE06's band edges", "program": "VASP 6.6.1, with our DFT code for the band edges and the permittivity, and pydefect 0.10.1 for the correction", "known_error": "Twenty-four acceptors' levels were 0.26 eV from measured ones on average, and mostly too deep, and localised holes were up to 0.8 eV too deep; formation energies were 0.5 eV off for Schottky and Frenkel pairs, nearly all in halides, and a like calculation of neutral oxygen vacancies was 0.8 eV off."}, "notes": ["Charges from +1 to −1 were calculated, in a supercell of 48 atoms whose images lie 9.8 Å apart. There, at one mean-value k-point, away from Γ, VASP relaxed ten defect structures with PBEsol, and then, with r²SCAN+rVV10, the best at each charge that the defect held. A relaxation stops, often at its first step in the second functional, once it is predicted to gain under 4 meV more in the first or 8 meV in the second, and that gain is counted. One that runs out of steps may have up to 50 meV left. The size correction (after Kumagai and Oba) uses a static permittivity of 5.2 to 10.1 by axis.", "N₂ is taken as no richer than at 1000 K and 1 bar, and all else is at 0 K.", "The remaining notes are on the crystal's structure and ground state.", "A real form can lie above another if it is made at high pressure or temperature. DFT can also misrank two forms, as r²SCAN puts rutile above anatase, and hcp Co above bcc.", "The gap in r²SCAN+rVV10 is typically 20 to 30% too narrow, by our tests."], "caution": "Some of these results are doubtful; see the notes after them.", "structure": {"origin_choice": 2, "cell": {"a": 3.476, "c": 11.006}, "sites": [["Ge", "2a", 0.75, 0.25, 0.75], ["S", "4d", 0.25, 0.25, 0.1221]], "relaxed_in": "r²SCAN+rVV10", "starting_structure": "a calculated one from the Materials Project"}, "values": {"host_band_gap_eV": 2.26, "stable_charges": [1, 0, -1], "transition_levels": [{"charges": "+1/0", "above_valence_band_eV": null, "below_conduction_band_eV": null}, {"charges": "0/-1", "above_valence_band_eV": 0.97, "below_conduction_band_eV": 1.29, "kind": "hole localised at the defect"}], "formation_energy_with_fermi_level_at_valence_band_top_eV": {"+1": 2.08, "0": 2.79, "-1": 3.76}, "formation_energy_with_fermi_level_in_mid_gap_eV": 2.63, "growth_for_these_energies": {"favours_the_defect": "most", "chemical_potentials_from_elements_at_0_K_eV": {"N": -1.03, "S": -0.56}, "in_equilibrium_with": ["elemental Ge", "N₂ gas at 1000 K and 1 bar"]}, "unpaired_electrons": {"+1": 0, "0": 1, "-1": 0}, "capture_of_a_carrier": {"charge_before": 0, "captures": "electron", "zero_phonon_line_eV": 1.29, "relaxation_energy_eV": 0.52, "mean_phonon_energy_meV": 44, "huang_rhys_factor": 11.8, "classical_barrier_to_nonradiative_capture_eV": 0.28, "emission_peak_if_radiative_eV": 0.77, "emission_width_at_300_K_eV": 0.43}}, "ground_state": {"method": "r²SCAN+rVV10", "program": "our DFT code", "energy_above_hull_meV_per_atom": 26, "magnetic_order": "none"}, "notes_on_the_results": {"notes": ["Aligned by the mean electrostatic potential, HSE06's valence-band top lies 0.46 eV below r²SCAN+rVV10's, and its conduction-band bottom 0.25 eV above r²SCAN+rVV10's, whose gap is 1.56 eV with the supercell's settings. Unless it is said below, a deep level stays put while those edges move, so its depth changes by that edge's shift.", "The level (+1/0) isn't settled, since if the localised hole comes out too deep, it comes out too near the valence band. The crossing (+1/−1) doesn't depend on that, and lies 0.84 eV above the valence-band top. At the level (0/−1) the hole is localised on a single N (one with 2 Ge neighbours). Its energy is taken from the orbital that it empties, in the distorted cell with that orbital filled, since r²SCAN would spread it out, and moves with the valence-band top from r²SCAN to HSE06.", "At a charge of −1, it has 2 Ge at 1.79 Å, where S had 2 Ge at 2.24 Å, and lies 0.3 Å off the site. At a charge of +1, it has 1 S at 1.68 Å and 2 Ge at 1.97 Å, where S had 2 Ge at 2.24 Å, and lies 1.0 Å off the site, and one S atom has moved 1.2 Å towards the defect's site. At a charge of 0 the defect has the localised hole. 68% of its orbital is on one N. The N's 2 bonds to Ge, of 1.79 Å, lengthen by 0.08 Å.", "At a charge of 0 the defect can capture an electron from the conduction-band bottom, which frees 1.29 eV. The atoms then move, by 2.7 amu^½ Å in mass-weighted distance, and give 0.52 eV to phonons, so the emission peaks at 0.77 eV. Of that relaxation, 0.12 eV is the correction for the cell's size, mostly for the ions' polarisation beyond it. The motion and its forces are only those within the cell. By the forces that set off that motion, the phonons' mean energy is 44 meV, and so the Huang–Rhys factor is 12. That makes the band 0.36 eV wide at half its height in the cold, and 0.43 eV at 300 K. The two states' parabolas cross 0.28 eV up, which is the classical barrier to capture without light. Any error in HSE06's gap passes into these energies. Stiff modes rule the phonons' mean energy, so the Huang–Rhys factor is a lower bound. In our tests in GaN, this method's emission peaks were 0.15 to 0.9 eV too low.", "These numbers aren't settled, and are only for information. Counted from the valence-band top, the runs put the level (+1/0) at 0.71 eV.", "The charge 0 is stable by only 0.13 eV, which is within this method's error, so it may not be stable at all. Only the nearest neighbours are listed, so longer bonds may be left out.", "The remaining notes are on the crystal's structure and ground state.", "The crystal lies 26 meV per atom above another structure of this formula, a measured one (COD 1528803) in space group I-42d, whose strongest bonds, judged by their lengths, form a three-dimensional network."]}, "run_times": {"this_property": ["Our DFT code, r²SCAN single point, 2 runs (6 atoms): 6 s (64 k-points) and 7 s (288 k-points) on 4 vCPUs (AMD EPYC).", "Our DFT code, r²SCAN single point with band energies, 2 runs (6 atoms, 64 k-points): 7 s (bands at 21 k-points) and 8 s (bands at 67 k-points) on 4 vCPUs (AMD EPYC).", "Our DFT code, HSE06 single point with band energies (6 atoms, 98 k-points, bands at 4 k-points): 30 s on 16 vCPUs (AMD EPYC).", "Our DFT code, r²SCAN single point with band energies (6 atoms, 144 k-points, bands at 4 k-points): 6 s on 4 vCPUs (AMD EPYC).", "Our DFT code, r²SCAN DFPT Γ-point phonons, permittivity and Born charges with their ground state (6 atoms, 128 k-points, 432-point k-mesh for the density and further k-points of its own for the field's response): 29 s on 16 vCPUs (AMD EPYC).", "pydefect, finite-size charge corrections, 14 runs: 2 to 3 s each on 4 vCPUs (AMD EPYC), summing to 36 s.", "Its runs, timed or not, include those on the perfect crystal, and any on an element, but not those behind its hull of competing phases."]}}